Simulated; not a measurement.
{"formula": "Ag3FeO4", "space_group": "I-42m", "property": "relaxed structure and formation energy", "method": {"name": "r²SCAN+U (U = 2.5 eV on Fe)", "program": "dft", "known_error": "On oxides and halides with a U in our tests, it missed measured formation enthalpies by 0.03 eV per atom and volumes by 1% on average. Its competing phases and elements may have used any of our builds. Put on one zero, their energies agreed within 0.13 meV per atom in nine of ten, but about one magnetic run in fifty ended in another state."}, "notes": ["A learned potential took the relaxation's first steps, and DFT finished it. No distortion of lower symmetry was looked for, except any that an order of spins or orbitals brings, so the crystal may be unstable against one.", "The hull is built from a list of measured and predicted phases of these elements, in the same method. Most of those were relaxed by a learned potential and then loosely by DFT, which in a few left the potential's cell as it was.", "The energies of the metals with a U, and of O₂, F₂ and Cl₂, each have a shift that is fitted to measured formation enthalpies.", "The states at the Fermi level are averaged over about 0.1 eV.", "A label such as Ag1 counts that element's sites, in the structure's order.", "The formation energy is relative to fcc Ag, Fe's fitted energy and O₂'s fitted energy.", "Our list of phases has no other structure of this formula, so none was compared.", "r²SCAN+U can choose the wrong magnetic order, or give one to a crystal that really has none."], "caution": "Some of these results are doubtful; see the notes after them.", "structure": {"cell": {"a": 4.959, "c": 9.555}, "sites": [["Ag", "2a", 0, 0, 0], ["Ag", "4d", 0, 0.5, 0.25], ["Fe", "2b", 0, 0, 0.5], ["O", "8i", 0.2171, 0.2171, 0.3943]], "relaxed_in": "r²SCAN+U (U = 2.5 eV on Fe)", "before_relaxation": {"source": "a calculated one from the Alexandria database", "space_group": "I-42m", "cell": {"a": 4.992, "c": 9.886}, "sites": [["Ag", "2a", 0, 0, 0], ["Ag", "4d", 0, 0.5, 0.25], ["Fe", "2b", 0, 0, 0.5], ["O", "8i", 0.2187, 0.2187, 0.3921]]}}, "values": {"formation_energy_eV_per_atom": -0.488, "energy_above_hull_meV_per_atom": 211, "band_gap_eV": 0.0, "states_at_fermi_level_per_eV_per_atom": 0.49, "unenhanced_sommerfeld_coefficient_mJ_per_K2_per_mol_of_atoms": 1.15, "density_g_per_cm3": 6.27, "volume_Å3_per_atom": 14.69, "magnetic_order": "ferromagnetic", "kind_of_order_is_decided_in_this_method": true, "net_moment_μB_per_formula_unit": 3.0, "dimensions_of_bonding": 3, "is_polar": false, "nearest_neighbours_Å": {"Fe–O": 1.83, "Ag–O": 2.23}, "neighbours": {"Ag1": "4 O at 2.23 Å [AgO₄ tetrahedron, angles 102 to 126°]", "Ag2": "4 O at 2.24 Å [AgO₄ tetrahedron, angles 104 to 112°]", "Fe": "4 O at 1.83 Å [FeO₄ tetrahedron]", "O": "1 Fe at 1.83 Å and 3 Ag (1 at 2.23 and 2 at 2.24 Å)"}, "shortest_distances_of_other_pairs_Å": {"Ag–Ag": 3.44, "Ag–Fe": 3.44}, "lowest_mixture_of_other_formulas": [{"formula": "AgO", "space_group": "P2_1/c", "share_of_atoms": 0.5, "formation_energy_eV_per_atom": -0.23, "structure_is_from": "the Materials Project"}, {"formula": "AgFeO2", "space_group": "R-3m", "share_of_atoms": 0.5, "formation_energy_eV_per_atom": -1.168, "structure_is_from": "the Materials Project"}], "energy_above_that_mixture_meV_per_atom": 211}, "notes_on_the_results": {"notes": ["Through its 4 O, each Ag shares corners with 8 Ag (Ag–O–Ag 101 to 103°) and 4 Fe. Through its 4 O, Fe shares corners with 12 Ag.", "The Fe ions lie on a symmetry axis and, by a rough count from the net moment, may have their d level partly filled. Uniform strains that split it led to no clearly lower state, but no run started from a Jahn–Teller distortion that alternates from ion to ion. So r²SCAN+U could have missed a gap that needs such a distortion, or an order of the orbitals or charges.", "Occupations of the d shells' natural orbitals, out of 1 for each spin, with U = 2.5 eV on Fe: Fe, majority 0.99 × 2, 0.96 × 2, 0.93 and minority 0.26, 0.24 × 2, 0.16 × 2.", "The electrons with a U may settle in several states, and this is the lowest that a search found in this cell.", "The crystal comes out as a metal with its U, which suits insulators: a U favours moments, and an order of charges or orbitals that would open a gap can be missed."]}, "run_times": {"relaxation_and_ground_state": ["The learned potential PET-OMat, first guess at the structure, which DFT may not use (8 atoms): 13 s on 4 vCPUs (AMD EPYC).", "r²SCAN+U single point, 19 runs (8 atoms): from 8 s (245 k-points, light settings) to 39 s (800 k-points, spin-polarised) on 4 vCPUs (AMD EPYC), summing to 4.5 min.", "r²SCAN+U single point, 9 runs (16 atoms, spin-polarised): from 11 s (128 k-points, light settings) to 25 s (384 k-points) on 16 vCPUs (AMD EPYC), summing to 2.0 min.", "r²SCAN+U search for the lowest filling of the orbitals, 2 runs (8 atoms, 3×3×3 k-mesh, spin-polarised, light settings): 7 s each on 4 vCPUs (AMD EPYC).", "r²SCAN+U relaxation, 2 runs (spin-polarised): 21 s (8 atoms, 400 k-points, 7 steps) and 31 s (16 atoms, 192 k-points, 5 steps) on 16 vCPUs (AMD EPYC).", "r²SCAN+U relaxation (8 atoms, 400 k-points, 6 steps): 38 s on 4 vCPUs (AMD EPYC).", "r²SCAN+U single point with band energies (8 atoms, 800 k-points, bands at 199 k-points, spin-polarised): 24 s on 16 vCPUs (AMD EPYC).", "r²SCAN+U single point with band energies, 2 runs (8 atoms, 800 k-points, spin-polarised): 38 s (bands at 11 k-points) and 39 s (bands at 10 k-points) on 4 vCPUs (AMD EPYC).", "Together these used 80 vCPU-minutes."]}}